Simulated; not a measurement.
{"formula": "SrSeO4", "space_group": "P2_1/c", "property": "point defect", "of": {"defect": "Ba on Sr's site"}, "method": {"name": "r²SCAN supercell at one k-point, searched from several starting structures in PBEsol, corrected for its size, and set against HSE06's band edges", "program": "VASP 6.6.1, with our DFT code for the band edges and the permittivity, and pydefect 0.10.1 for the correction"}, "notes": ["Charges from +2 to −2 were calculated, in a supercell of 72 atoms whose images lie 10.1 Å apart. There, at one mean-value k-point, away from Γ, VASP relaxed 18 defect structures with PBEsol, and then, with r²SCAN, the best at each charge that the defect held. A relaxation stops, often at its first step in the second functional, once it is predicted to gain under 4 meV more in the first or 8 meV in the second, and that gain is counted. One that runs out of steps may have up to 50 meV left. The size correction (after Kumagai and Oba) uses a static permittivity of 7.4 to 9.6 by axis.", "An electron that might trap itself beside it wasn't sought. This Ba has its usual valence at a charge of 0, so at −2 the last electrons may be trapped on the host's atoms beside it. Only the nearest neighbours are listed, so longer bonds may be left out. HSE06 often makes so wide a gap too narrow, by a few tenths of an eV or, in the widest, by over 2 eV, so levels may lie further from one edge or both than is given, and one just inside the true gap may be missed. The edges' error also passes into the formation energies of charged states, and of those with a shallow or localised carrier.", "The remaining notes are on the crystal's structure and ground state.", "The gap in r²SCAN is typically 20 to 30% too narrow, by our tests."], "caution": "Some of these results are doubtful; see the notes after them.", "structure": {"cell": {"a": 6.871, "b": 7.355, "c": 8.665, "beta": 127.03}, "sites": [["Sr", "4e", 0.1787, 0.1567, 0.2795], ["Se", "4e", 0.3085, 0.665, 0.1935], ["O", "4e", 0.1165, 0.6621, 0.6148], ["O", "4e", 0.1913, 0.5047, 0.2469], ["O", "4e", 0.3287, 0.6099, 0.0194], ["O", "4e", 0.4108, 0.2152, 0.1241]], "relaxed_in": "r²SCAN", "starting_structure": "a measured one from the Crystallography Open Database"}, "values": {"host_band_gap_eV": 5.96, "stable_charges": [0], "further_charges_may_be_stable": true, "transition_levels": [], "formation_energy_with_fermi_level_at_valence_band_top_eV": {"0": 0.35}, "formation_energy_with_fermi_level_in_mid_gap_eV": 0.35, "growth_for_these_energies": {"chemical_potentials_from_elements_at_0_K_eV": {"Ba": -5.25, "Sr": -5.14}, "in_equilibrium_with": ["solid SrSeO₃ from the Materials Project", "solid BaSeO₄ from the Materials Project"]}}, "ground_state": {"method": "r²SCAN", "program": "our DFT code", "energy_above_hull_meV_per_atom": 0, "magnetic_order": "none"}, "notes_on_the_results": {"notes": ["Aligned by the mean electrostatic potential, HSE06's valence-band top lies 0.84 eV below r²SCAN's, and its conduction-band bottom 0.48 eV above r²SCAN's, whose gap is 4.65 eV with the supercell's settings. Unless it is said below, a deep level stays put while those edges move, so its depth changes by that edge's shift.", "At a charge of 0, it has 10 O at 2.67 to 3.16 Å, where Sr had 10 O at 2.57 to 3.31 Å. At a charge of −2, it has 10 O at 2.59 to 3.12 Å, where Sr had 10 O at 2.57 to 3.31 Å, and one O atom has moved 0.9 Å off its site. At a charge of +1 the defect has the localised hole. It is shared by two O, which close from 2.93 to 2.20 Å and hold 44% and 39% of its orbital.", "At a charge of +2 it or the atoms near it can rearrange, but the best such structure that was found misses being stable by 0.32 eV where it comes nearest: it has 10 O at 2.58 to 3.02 Å, where Sr had 9 O at 2.57 to 2.99 Å, and lies 0.3 Å off the site, and 2 O atoms have moved 1.2 to 1.5 Å off their sites, and two O have formed a bond of 1.45 Å.", "By these energies the crystal can't form from O₂ at 1000 K and 1 bar (−1.10 eV for O), so the growth that needs the least of that gas is taken, whether or not it is the best.", "The following capture's numbers are only for information, and aren't settled, since the energy of one of its two charges isn't. At a charge of +1 the defect can capture an electron from the conduction-band bottom, which frees 4.89 eV. The atoms then move, by 5.0 amu^½ Å in mass-weighted distance, and give 1.77 eV to phonons, so the emission peaks at 3.12 eV. Of that relaxation, 0.41 eV is the correction for the cell's size, mostly for the ions' polarisation beyond it. The motion and its forces are only those within the cell. By the forces that set off that motion, the phonons' mean energy is 65 meV, and so the Huang–Rhys factor is 27. That makes the band 0.80 eV wide at half its height in the cold, and 0.86 eV at 300 K. The two states' parabolas cross 1.4 eV up, which is the classical barrier to capture without light. Any error in HSE06's gap passes into these energies.", "At a charge of −2, but for the move of the conduction-band bottom to HSE06's, electrons are bound hardly more deeply than in the perfect crystal, if at all, and may lie on the host. So that charge isn't counted. A hole traps itself beside it by 1.07 eV, and in the perfect crystal by 1.01 eV, so the defect hardly binds it, and the energy and levels at a charge of +1 aren't counted. Whether a charge more negative than 0 is stable isn't known, since that turns on an energy that this method can't give.", "These numbers aren't settled, and are only for information. With the Fermi level at the valence-band top, the formation energy came out at −0.40 eV at a charge of +2, −0.73 eV at +1, 5.73 eV at −1 and 10.91 eV at −2. A localised carrier's energy is from an orbital of the distorted cell without it, and moves with its band edge from r²SCAN to HSE06. Counted from the valence-band top, the runs put the level (+1/0) at 1.07 eV and the level (0/−2) at 5.28 eV."], "on_the_method": {"known_error": "This sort of defect wasn't checked systematically, but donors' levels deeper than 0.1 eV were 0.4 eV from measured ones on average, and anion vacancies' 0.6 eV; formation energies were 0.5 eV off for Schottky and Frenkel pairs, nearly all in halides, and a like calculation of neutral oxygen vacancies was 0.8 eV off."}}, "run_times": {"this_property": ["Our DFT code, r²SCAN single point (24 atoms, 36 k-points): 11 s on 4 vCPUs (AMD EPYC).", "Our DFT code, HSE06 single point with band energies (24 atoms, 20 k-points, bands at 1 k-point): 1.7 min on 16 vCPUs (Intel Xeon).", "Our DFT code, r²SCAN single point with band energies (24 atoms, 60 k-points, bands at 4 k-points): 24 s on 4 vCPUs (Intel Xeon Platinum 8488C).", "Our DFT code, r²SCAN DFPT Γ-point phonons, permittivity and Born charges with their ground state (24 atoms, 36 k-points, further k-points of its own for the field's response): 53 s on 16 vCPUs (AMD EPYC).", "pydefect, finite-size charge corrections, 25 runs: 2 to 7 s each on 4 vCPUs, summing to 1.8 min.", "Its runs, timed or not, include those on the perfect crystal, and any on an element, but not those behind its hull of competing phases."]}}